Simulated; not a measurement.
{"formula": "PdAu2Zn6", "space_group": "C2/m", "property": "optical response and colour of a metal", "method": {"name": "r²SCAN", "program": "dft", "known_error": "In our tests on 21 metals, its reflectance near 633 nm missed the measured one by 4 percentage points in the median, but by 19 to 28 in copper, TiN and AuAl₂, and in an earlier test by 38 in VN."}, "notes": ["The spectrum is that of independent particles, without local fields or spin–orbit coupling. The free electrons' damping isn't calculated, but taken as 0.1 eV. The transitions between bands are smeared by 0.1 eV, and their lifetimes, which would smooth peaks and dips, are left out.", "A reflectance is a flat surface's at normal incidence, and the colour is that of its mirror reflection in daylight. They and ε are means over polarisations. The film is free-standing and has that mean ε, and the sunlight is AM1.5G. The sphere is far smaller than the wavelength, and a value for a range is a mean over photon energy.", "r²SCAN puts the filled d bands of Au too high, so any transitions from them begin too low, in a true metal by some tenths of an eV.", "The lowest plasmon is taken as the first energy at which ε₁ rises through zero with an ε₂ under 2, or under 5 if that zero is sharp. The strongest peak of energy loss can lie far higher. Over 8 eV ε₁ often grazes zero, so the plasmon can be many eV wide, and another zero could have counted. Its energy hasn't been tested against measurement."], "structure": {"cell": {"a": 8.978, "b": 3.74, "c": 8.435, "beta": 110.86}, "sites": [["Pd", "2a", 0, 0, 0], ["Au", "4i", 0.3282, 0, 0.4232], ["Zn", "4i", -0.0024, 0, 0.6695], ["Zn", "4i", 0.3329, 0, 0.1037], ["Zn", "4i", 0.3404, 0, 0.7876]], "relaxed_in": "r²SCAN", "starting_structure": "a calculated one from the Alexandria database"}, "values": {"unscreened_plasma_energy_of_free_electrons_eV": 7.07, "least_unscreened_plasma_energy_over_polarisations_eV": 5.79, "polarisation_of_plasmon_and_onset": "in the direction in which the crystal conducts best", "lowest_plasmon_eV": 11.64, "interband_onset_eV": null, "reflectance_percent": {"450 nm": 66, "550 nm": 69, "633 nm": 69, "650 nm": 69}, "permittivity_at_633_nm": {"ε1": -14, "ε2": 24}, "interband_ε2": {"0.5 eV": 64, "0.75 eV": 44, "1 eV": 34, "1.25 eV": 24, "1.5 eV": 21, "2 eV": 23, "3 eV": 10, "5 eV": 5.1}, "plasmonic_quality_−ε1/ε2_at_633_nm": 0.58, "colour_CIELAB": {"L*": 86, "a*": 0, "b*": 2, "C*": 2}, "sunlight_absorbed_by_an_opaque_piece_percent": 27, "daylight_through_a_10_nm_film_percent": 19, "width_of_hyperbolic_range_eV": 0.0, "absorption_of_a_small_sphere_in_water_um2_per_um3": {"400 to 700 nm": 14, "700 to 1350 nm": 3.5}, "mean_interband_ε2_from_800_to_2500_nm": 34}, "ground_state": {"method": "r²SCAN", "program": "dft", "energy_above_hull_meV_per_atom": 8, "magnetic_order": "none"}, "notes_on_the_results": {"notes": ["The free electrons' plasma energy is 7.07 eV (7.9 at 38° from c, 7.4 along b and 5.8 at 17° from a). The plasmon is given for light polarised in the direction in which the crystal conducts best. With the transitions between bands, the lowest plasmon lies at 11.64 eV, where that polarisation's ε₁ rises through zero and ε₂, with the free electrons' part, is 1.8.", "For light polarised in the direction in which the crystal conducts best, the ε₂ of the transitions between bands is already over 1 at 0.3 eV, the lowest energy that is looked at, so no onset is given. A clear window, in which it stays under 1 just above the plasmon, is looked for only where the plasmon lies under 5 eV.", "The absorption of a small sphere of it in water has no strong, clear peak between 0.5 and 5 eV, but rises to 105 μm² per μm³ by 5 eV. The sphere's plasmon needs ε₁ near −3.5 and a small ε₂."]}, "run_times": {"this_property": ["r²SCAN single point with independent-particle optics (9 atoms, 480 k-points, 240-point k-mesh for the optics, 112 bands, k·p interpolation between the k-points): 2.2 min on 4 vCPUs (AMD EPYC)."]}}